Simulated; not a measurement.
{"formula": "SiC", "crystal": "4H-SiC", "space_group": "P6_3mc", "property": "how much a point defect lowers the lattice thermal conductivity", "of": {"defect": "Mo on Si's site", "site": "2a (0, 0, 0)", "charge": 0, "unpaired_electrons": 2, "guest's_distance_from_that_site_in_r²SCAN_Å": 0.08, "masses_amu": {"Mo": 96.0, "Si": 28.1}, "1e20_per_cm3_as_percent_of_the_atoms": 0.1}, "series": ["Defects on Si's site in 4H-SiC, at a charge of 0, as scatterers of heat", "Mo on Si's site in 4H-SiC, at each charge, as a scatterer of heat", "Mo on Si's site in different crystals, at a charge of 0, as a scatterer of heat"], "method": {"programs": "VASP 6.6.1 for the forces, phono3py 4.13 for three-phonon scattering and the Boltzmann equation, FourPhonon 1.3 for four-phonon scattering, and our own scripts for the sum over the three lowest branches, isotope scattering (by Tamura's formula), relaxations, force constants and T-matrix", "steps": ["The defect's spin and starting structure were taken from a separate search of ours in VASP, among several structures. By that search's energies in r²SCAN, set against HSE06's band edges, this is its stable charge for Fermi levels from 1.36 to 3.14 eV above the valence-band top, in a gap of 3.14 eV.", "It was relaxed in r²SCAN in supercells of 72 and 256 sites, and from r²SCAN's structure in HSE06 and in PBEsol in 72, each at that method's own lattice constants, with its spin held. Since one k-point can distort a defect in the small supercell, r²SCAN relaxed it there with 3 symmetric ones, and the force that one alone then leaves was taken out of the other two methods' relaxations. Its distances and stretching constants are given for the large supercell in r²SCAN, and for the small one in the other two. ", "In each of those, force constants were calculated for the guest and its first neighbours, and for any far-moved or spin-bearing atoms and their neighbours, by moves of ±0.02 Å, with symmetry used for equivalent atoms. In r²SCAN's small supercell that was done for the nearest 18 atoms, out to about the second neighbours, and every method takes the outer ones' part from there. HSE06 and PBEsol take the change from the small supercell to the large one from r²SCAN. Further out, to about 8 Å, the change in the force constants comes from the defect's strain and the pure crystal's third-order constants.", "Each phonon's rate of scattering is the T-matrix's, which holds to all orders for one defect in an endless crystal (after Mingo and others, 2010). It's averaged over the defect's orientations, multiplied by the concentration, and added to the phonon's other rates. A rate that is given for a frequency is a weighted mean over the phonons within about 12% of it, each scaled to it as the fourth power (or within about 20% and as the square, for the pure crystal's). So near a sharp resonance it can be far from the rate at that very frequency. Mass and bonds interfere, so their separate parts don't add up to the whole. A resonance here is a frequency at which one scattering channel's phase shift rises through an odd multiple of π/2, where that channel scatters as strongly as it can. It may be sharp or very broad, and is counted only if the shift goes on by at least 0.1π before it falls back. The shifts are found with the crystal's spectrum smoothed over about 0.2% of its highest frequency, so a resonance that needs a sharper feature of that spectrum, such as a flat band's edge, isn't counted. In 200 tests on coarser grids of frequencies and wavevectors, 96% gave the same result within 3%. In the others the lowest resonance moved by up to 60%, or was found on only one grid.", "The pure crystal was relaxed in each method, at 0 K and with no thermal expansion. HSE06's was relaxed in r²SCAN with the hybrid's change in the forces and stress added, as found in a supercell of 72 atoms.", "Its harmonic force constants come from moving each atom by ±0.02 Å, in r²SCAN in a supercell of 256 atoms. HSE06's and PBEsol's are those, plus the method's own difference from r²SCAN in 72 atoms. Each supercell has one k-point, away from Γ, and a cutoff of 420 eV. The dipoles' long-range part has VASP's Born charges in PBEsol, and the electronic permittivity in r²SCAN from our DFT code. It's multiplied by 1.02 in HSE06 and 0.92 in PBEsol, as fitted to their distant force constants.", "Its third- and fourth-order constants were fitted to the forces in small, randomly shaken supercells, in r²SCAN and in PBEsol. HSE06 has no fit of its own. It takes r²SCAN's, with the third order multiplied by 1.03, the ratio of the two methods' cubic forces in one shaken supercell.", "The conductivity is the lattice's alone, with three-phonon, four-phonon and natural isotope scattering, and is a mean over directions unless one is named. Relaxation times were summed over a mesh of 3,703 wavevectors, except in the three lowest branches, which our own script summed over 6,000 distinct ones that crowd towards Γ. There the three- and four-phonon rates are interpolated, with the three-phonon ones near Γ calculated on meshes two and four times as fine. For longer waves than were calculated, both are taken to fall as the square of the frequency. What the full solution of the Boltzmann equation adds to the relaxation times' result was taken from a mesh of 1,125 wavevectors, and the tunnelling between branches was added."], "known_error": "This method missed our pass mark against measurements at 300 K. For 11 impurities that give few free carriers, r²SCAN's added thermal resistivity is typically off by a factor of 1.6, either way, where the mark was 1.5. The worst three are off by 2.5 to 3, and the conductivity itself typically by 22%. Of 21 pairs of their samples that differ clearly, 15 are in the right order. A twelfth impurity gave no result. The change in the force constants is cut off beyond the nearest atoms, in every method alike. Against r²SCAN's own forces for a frozen sound wave, on ten dopants, that put the bonds' part of the scattering off by about 10% in the middle of the acoustic band, and by a typical factor of 1.5 (2.7 at worst) at the lowest frequencies tested, either way. Against published calculations of 12 defects, r²SCAN's added resistivity is within 40% for nine. For three shallow dopants it's about two to four times smaller than theirs, which we haven't explained."}, "results": {"r²SCAN": {"mean_conductivity_at_300_K_W_per_m_K": {"pure": 412, "1e17 per cm³": 408, "1e18 per cm³": 382, "1e19 per cm³": 298, "1e20 per cm³": 160, "1e21 per cm³": 52.9}, "defects_per_cm3_that_lower_it_by": {"a tenth": 1.6e+18, "half": 4.8e+19}, "with_1e20_defects_per_cm3": {"fall_at_300_K_percent": 61, "added_thermal_resistivity_at_300_K_m_K_per_kW": 3.8, "conductivity_at_300_K_with_part_of_the_scattering_W_per_m_K": {"the change of mass alone": 180, "the change of the bonds alone": 243}, "other_conductivities_W_per_m_K": {"across c, at 300 K": {"pure": 438, "with_defects": 165}, "along c, at 300 K": {"pure": 360, "with_defects": 148}, "at 200 K": {"pure": 898, "with_defects": 243}, "at 400 K": {"pure": 260, "with_defects": 122}, "at 600 K": {"pure": 150, "with_defects": 85.3}, "with boundaries that limit free paths to 20 nm, at 300 K": {"pure": 32.1, "with_defects": 25.8}, "with boundaries that limit free paths to 100 nm, at 300 K": {"pure": 93.8, "with_defects": 55.0}, "with boundaries that limit free paths to 1000 nm, at 300 K": {"pure": 233, "with_defects": 88.5}}, "below_which_half_of_the_heat_is_carried_by_relaxation_times_at_300_K": {"frequency_THz": {"pure": 5.1}, "free_path_nm": {"pure": 700}}, "mean_scattering_rates_of_phonons_at_300_K_per_ns": {"2 THz": {"by_the_defects": 0.99, "by_their_mass_alone": 0.5, "by_their_bonds_alone": 0.19, "in_the_pure_crystal": 1.9}, "3 THz": {"by_the_defects": 18, "by_their_mass_alone": 3.5, "by_their_bonds_alone": 1.1, "in_the_pure_crystal": 6.6}, "4 THz": {"by_the_defects": 260, "by_their_mass_alone": 19, "by_their_bonds_alone": 4.8, "in_the_pure_crystal": 6.6}, "6 THz": {"by_the_defects": 110, "by_their_mass_alone": 330, "by_their_bonds_alone": 120, "in_the_pure_crystal": 22}, "8 THz": {"by_the_defects": 72, "by_their_mass_alone": 92, "by_their_bonds_alone": 120, "in_the_pure_crystal": 30}, "12 THz": {"by_the_defects": 73, "by_their_mass_alone": 60, "by_their_bonds_alone": 46, "in_the_pure_crystal": 100}}}, "lowest_resonance": {"frequency_THz": 3.8}, "the_guest's_neighbours": [{"to": "3 C", "distance_Å": 2.03, "stretching_constant_eV_per_Å2": 12.7}, {"to": "1 C", "distance_Å": 2.07, "stretching_constant_eV_per_Å2": 10.3}], "Si's_neighbours_in_the_pure_crystal": [{"to": "4 C", "distance_Å": 1.88, "stretching_constant_eV_per_Å2": 10.2}], "principal_stiffnesses_against_moving_that_atom_alone_eV_per_Å2": {"Mo": [17.8, 24.8, 24.8], "Si in the pure crystal": [25.7, 26.7, 26.7]}}, "HSE06": {"mean_conductivity_at_300_K_W_per_m_K": {"pure": 454, "1e17 per cm³": 448, "1e18 per cm³": 416, "1e19 per cm³": 319, "1e20 per cm³": 166, "1e21 per cm³": 54.1}, "defects_per_cm3_that_lower_it_by": {"a tenth": 1.3e+18, "half": 4.2e+19}, "with_1e20_defects_per_cm3": {"fall_at_300_K_percent": 63, "added_thermal_resistivity_at_300_K_m_K_per_kW": 3.8, "conductivity_at_300_K_with_part_of_the_scattering_W_per_m_K": {"the change of mass alone": 190, "the change of the bonds alone": 253}, "other_conductivities_W_per_m_K": {"across c, at 300 K": {"pure": 482, "with_defects": 173}, "along c, at 300 K": {"pure": 396, "with_defects": 154}, "at 200 K": {"pure": 973, "with_defects": 247}, "at 400 K": {"pure": 287, "with_defects": 128}, "at 600 K": {"pure": 165, "with_defects": 90.6}, "with boundaries that limit free paths to 20 nm, at 300 K": {"pure": 33.0, "with_defects": 26.6}, "with boundaries that limit free paths to 100 nm, at 300 K": {"pure": 98.2, "with_defects": 57.2}, "with boundaries that limit free paths to 1000 nm, at 300 K": {"pure": 251, "with_defects": 92.1}}, "below_which_half_of_the_heat_is_carried_by_relaxation_times_at_300_K": {"frequency_THz": {"pure": 5.1}, "free_path_nm": {"pure": 820}}, "mean_scattering_rates_of_phonons_at_300_K_per_ns": {"2 THz": {"by_the_defects": 1.1, "by_their_mass_alone": 0.5, "by_their_bonds_alone": 0.21, "in_the_pure_crystal": 1.8}, "3 THz": {"by_the_defects": 26, "by_their_mass_alone": 3.5, "by_their_bonds_alone": 1.3, "in_the_pure_crystal": 6.0}, "4 THz": {"by_the_defects": 210, "by_their_mass_alone": 19, "by_their_bonds_alone": 6.2, "in_the_pure_crystal": 5.9}, "6 THz": {"by_the_defects": 100, "by_their_mass_alone": 320, "by_their_bonds_alone": 130, "in_the_pure_crystal": 20}, "8 THz": {"by_the_defects": 72, "by_their_mass_alone": 91, "by_their_bonds_alone": 110, "in_the_pure_crystal": 30}, "12 THz": {"by_the_defects": 73, "by_their_mass_alone": 60, "by_their_bonds_alone": 46, "in_the_pure_crystal": 91}}}, "lowest_resonance": {"frequency_THz": 3.6}, "the_guest's_neighbours": [{"to": "3 C", "distance_Å": 2.01, "stretching_constant_eV_per_Å2": 13.3}, {"to": "1 C", "distance_Å": 2.06, "stretching_constant_eV_per_Å2": 10.4}], "Si's_neighbours_in_the_pure_crystal": [{"to": "4 C", "distance_Å": 1.88, "stretching_constant_eV_per_Å2": 10.7}], "principal_stiffnesses_against_moving_that_atom_alone_eV_per_Å2": {"Mo": [17.6, 25.1, 25.1], "Si in the pure crystal": [26.3, 27.4, 27.4]}}, "PBEsol": {"mean_conductivity_at_300_K_W_per_m_K": {"pure": 415, "1e17 per cm³": 410, "1e18 per cm³": 380, "1e19 per cm³": 288, "1e20 per cm³": 149, "1e21 per cm³": 49.0}, "defects_per_cm3_that_lower_it_by": {"a tenth": 1.3e+18, "half": 3.9e+19}, "with_1e20_defects_per_cm3": {"fall_at_300_K_percent": 64, "added_thermal_resistivity_at_300_K_m_K_per_kW": 4.3, "conductivity_at_300_K_with_part_of_the_scattering_W_per_m_K": {"the change of mass alone": 174, "the change of the bonds alone": 222}, "other_conductivities_W_per_m_K": {"across c, at 300 K": {"pure": 440, "with_defects": 154}, "along c, at 300 K": {"pure": 363, "with_defects": 138}, "at 200 K": {"pure": 888, "with_defects": 222}, "at 400 K": {"pure": 262, "with_defects": 115}, "at 600 K": {"pure": 151, "with_defects": 81.0}, "with boundaries that limit free paths to 20 nm, at 300 K": {"pure": 31.6, "with_defects": 25.2}, "with boundaries that limit free paths to 100 nm, at 300 K": {"pure": 92.0, "with_defects": 53.1}, "with boundaries that limit free paths to 1000 nm, at 300 K": {"pure": 230, "with_defects": 84.2}}, "below_which_half_of_the_heat_is_carried_by_relaxation_times_at_300_K": {"frequency_THz": {"pure": 4.9}, "free_path_nm": {"pure": 850}}, "mean_scattering_rates_of_phonons_at_300_K_per_ns": {"2 THz": {"by_the_defects": 1.5, "by_their_mass_alone": 0.59, "by_their_bonds_alone": 0.29, "in_the_pure_crystal": 2.2}, "3 THz": {"by_the_defects": 150, "by_their_mass_alone": 4.2, "by_their_bonds_alone": 1.9, "in_the_pure_crystal": 6.0}, "4 THz": {"by_the_defects": 190, "by_their_mass_alone": 25, "by_their_bonds_alone": 12, "in_the_pure_crystal": 5.8}, "6 THz": {"by_the_defects": 80, "by_their_mass_alone": 300, "by_their_bonds_alone": 89, "in_the_pure_crystal": 23}, "8 THz": {"by_the_defects": 77, "by_their_mass_alone": 75, "by_their_bonds_alone": 97, "in_the_pure_crystal": 35}, "12 THz": {"by_the_defects": 76, "by_their_mass_alone": 59, "by_their_bonds_alone": 51, "in_the_pure_crystal": 100}}}, "lowest_resonance": {"frequency_THz": 3.2}, "the_guest's_neighbours": [{"to": "3 C", "distance_Å": 2.01, "stretching_constant_eV_per_Å2": 12.8}, {"to": "1 C", "distance_Å": 2.06, "stretching_constant_eV_per_Å2": 9.8}], "Si's_neighbours_in_the_pure_crystal": [{"to": "4 C", "distance_Å": 1.89, "stretching_constant_eV_per_Å2": 10.3}], "principal_stiffnesses_against_moving_that_atom_alone_eV_per_Å2": {"Mo": [15.5, 23.8, 23.8], "Si in the pure crystal": [24.6, 25.6, 25.6]}}}, "agreement": "At 300 K, 1e20 of these defects per cm³ lower the mean conductivity by 61% in r²SCAN, 63% in HSE06 and 64% in PBEsol. So the methods agree closely on the added resistivity, whose largest value is 1.13 times the smallest. Beside that of the Si that it replaces, the guest's mean stiffness is 15% lower in r²SCAN, 16% lower in HSE06 and 17% lower in PBEsol. In every method the change of mass alone scatters more than that of the bonds. The lowest resonance is at 3.8 THz in r²SCAN, 3.6 THz in HSE06 and 3.2 THz in PBEsol.", "structure": {"host": {"cell_in_Å": {"r²SCAN": {"a": 3.076, "c": 10.071}, "HSE06": {"a": 3.069, "c": 10.048}, "PBEsol": {"a": 3.079, "c": 10.08}}, "sites_in_r²SCAN": [["Si", "2a", 0.0, 0.0, 0.0], ["Si", "2b", 0.3333, 0.6667, 0.25], ["C", "2a", 0.0, 0.0, 0.1874], ["C", "2b", 0.3333, 0.6667, 0.4381]], "starting_structure": "a calculated one from the Alexandria database"}, "the_guest's_place_in_r²SCAN_as_fractions_of_the_cell": [0.002, 0.001, 0.992], "nearby_atoms_in_r²SCAN_in_Å_from_the_guest_with_x_along_a_and_y_in_the_plane_of_a_and_b": [["Mo", 0.0, 0.0, 0.0], ["C", 1.68, 0.97, -0.59], ["C", -1.69, 0.96, -0.59], ["C", -0.01, -1.94, -0.59], ["C", 0.0, 0.0, 2.07], ["C", 0.0, 0.0, -3.02], ["Si", 1.57, 0.9, -2.46], ["Si", -1.58, 0.9, -2.45], ["Si", -0.01, -1.82, -2.45], ["Si", -1.57, 2.69, 0.09], ["Si", 3.11, 0.0, 0.09], ["Si", 1.55, 2.69, 0.09], ["Si", 1.55, -2.7, 0.09], ["Si", -3.12, 0.0, 0.09], ["Si", -1.56, -2.7, 0.09], ["Si", 0.0, 1.78, 2.62], ["Si", 1.54, -0.89, 2.62], ["Si", -1.55, -0.89, 2.62]]}, "notes": {"on all the methods": ["These values are for this defect alone, spread at random, with no clusters or precipitates. The higher concentrations may be far more than the crystal can dissolve.", "Scattering by the defect's spin, or by its hopping between equivalent distortions, is left out.", "Spin–orbit coupling is left out.", "In r²SCAN, the added resistivity at 1e20 per cm³ changes by 3.6% without the finest mesh of wavevectors, by relaxation times, and by 1.5% if the second neighbours' own force constants come from the strain alone.", "In the small supercell, one k-point leaves a force of up to 0.21 eV/Å in r²SCAN on the structure that was relaxed with several. So the defect feels its periodic images strongly there, and the other methods' differences from r²SCAN are less sure.", "The pure crystal's own force constants and scattering rates were calculated once beforehand, in 392 core-hours, which the runs below leave out."]}, "run_times": ["r²SCAN relaxation in VASP, 2 runs (72 to 256 atoms): 568 to 1,428 s each on 32 vCPUs (AMD EPYC, Intel Xeon).", "r²SCAN relaxation in VASP (72 atoms): 98 s on 16 vCPUs (Intel Xeon).", "r²SCAN force constants in VASP, 2 runs (72 atoms): 628 to 1,327 s each on 16 vCPUs (Intel Xeon).", "the change in the force constants, and the supercell's stability, 4 runs: 1 to 3 s each on 4 vCPUs (AMD EPYC, Intel Xeon).", "r²SCAN force constants in VASP, 3 runs (256 atoms): 2,447 to 4,301 s each on 32 vCPUs (AMD EPYC, Intel Xeon).", "the change in the force constants, matched between the supercells, 3 runs: 2 s each on 4 vCPUs (Intel Xeon).", "the T-matrix, and the Boltzmann equation in phono3py, 3 runs: 241 to 449 s each on 16 vCPUs (AMD EPYC, Intel Xeon).", "the scattering's phase shifts, for any resonances, 3 runs: 63 to 72 s each on 16 vCPUs (AMD EPYC, Intel Xeon).", "HSE06 relaxation in VASP (72 atoms): 464 s on 16 vCPUs (Intel Xeon).", "HSE06 single point, with the orbitals' phases, in VASP (72 atoms): 327 s on 16 vCPUs (Intel Xeon).", "HSE06 force constants in VASP, 2 runs (72 atoms): 785 to 2,574 s each on 16 vCPUs (AMD EPYC, Intel Xeon).", "PBEsol relaxation in VASP (72 atoms): 113 s on 16 vCPUs (AMD EPYC).", "PBEsol force constants in VASP (72 atoms): 617 s on 16 vCPUs (AMD EPYC)."]}